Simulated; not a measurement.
{"reaction": "In(NH2)3 → In(NH2)2 + NH2", "what": "Loss of NH2 from triamidoindium as a radical, in the gas", "ligands": {"NH2": "amido"}, "about": "Each species is calculated as one uncharged molecule in vacuum, in its lowest form found, whatever its form in a real solid, liquid or vapour. Molecules are chosen to fill series, and some have never been made.", "series": ["Loss of NH2 from M(NH2)3 as a radical, in the gas", "Loss of X from In(NH2)2X as a radical, in the gas", "Loss of X from InX3 as a radical, in the gas", "Loss of NH2 from In(NH2)2Z as a radical, in the gas", "Loss of NH2 from In(NH2)Z2 as a radical, in the gas", "Loss of NH2 from In(NH2)ₙMe₃₋ₙ as a radical, in the gas", "Loss of NH2 from In(NH2)ₙ(NMe2)₃₋ₙ as a radical, in the gas", "Loss of NH2 from In(NH2)ₙCl₃₋ₙ as a radical, in the gas"], "method": {"program": "The DFT code, in Gaussian basis sets, with all electrons and scalar relativity (X2C).", "structures": "Shapes, conformers and spins were searched with the learned potential OrbMol-v2. The lowest few of each spin were then relaxed in PBE0-D3(BJ), which also gave the harmonic vibrations. That used x2c-TZVPPall on C and H, and the energies' basis on other atoms.", "energies": "Single points on those structures, each with a search for lower electronic states, in x2c-TZVPPall (quadruple zeta from K on) with added diffuse functions, and with no counterpoise correction. Open shells are unrestricted, and so is a singlet where that lowers it. Each species has the spin that is lowest in ωB97M-V, which is the main method. ωB97M(2) is a double hybrid.", "CCSD(T)": "On restricted Hartree–Fock orbitals, in x2c-TZVPPall, plus MP2's change on going to x2c-QZVPPall with added diffuse functions. Hf to Hg instead have cc-pwCVTZ-PP and cc-pwCVQZ-PP, with core potentials. The valence is correlated, with any shells just under it, and the rest is frozen. It isn't extrapolated to a complete basis.", "thermal_terms": "An ideal gas at 1 bar, of rigid rotors with PBE0-D3(BJ)'s unscaled harmonic vibrations. The entropy of modes under about 100 cm⁻¹ is damped by Grimme's formula. Only one conformer counts, so entropies and free energies of floppy molecules are rough. All the methods share these terms, and the spin–orbit shift.", "charges_and_bond_orders": "Intrinsic charges and spin populations come from the DFT code's own form of intrinsic atomic orbitals, and bond orders are Wiberg–Mayer indices in similar orbitals.", "spin_orbit_coupling": "Its shift is that of self-consistent two-component PBE0, in a triple-zeta basis with spin–orbit core potentials on heavy atoms. A light degenerate radical has its first-order lowering instead, and a free F, Cl or Br atom has its hydride's shift plus that lowering (an atom's from the DFT code's built-in PBE atom)."}, "check_against_measurements": "This reaction counts as unchecked, as the check had too few cases like it. On 36 measured main-group bond enthalpies (nearly all to H, halogens or alkyls, and none of them to Ga or In), ωB97M-V is off by a mean of 10 kJ/mol (3.1%), and passes the marks that were set beforehand.", "check_of_the_search": "Of 139 random reactions that were searched again, with 2.5 times the effort and other random starts, 0 of 263 species and 2 of 32 saddles came out over 4 kJ/mol lower. The largest fall in a barrier was 41 kJ/mol (13%). The reaction enthalpies moved by a mean of 0.1 kJ/mol (0.04%). That leaves out 1 whose repeat hadn't ended.", "products_less_reactants": {"enthalpy_at_298_K_kJ_per_mol": {"ωB97M-V": 302.3, "PBE0-D3(BJ)": 285.6, "r²SCAN-D4": 271.4, "ωB97M(2)": 305.3, "CCSD(T)": 300.1}, "agreement": "The 5 values agree on its sign. They span 34 kJ/mol, or 11% of ωB97M-V's.", "its_parts_kJ_per_mol": {"ωB97M-V electronic energy": 316.4, "spin–orbit shift": 0.0, "PBE0-D3(BJ) zero-point energy": -17.8, "heating to 298 K": 3.7}, "PBE0-D3(BJ)_entropy_at_298_K_J_per_mol_K": 164, "ωB97M-V_Gibbs_energy_at_1_bar_kJ_per_mol": {"298 K": 253, "500 K": 220, "700 K": 187}, "D3(BJ)_dispersion's_part_of_PBE0's_value_kJ_per_mol": 3.8}, "the_broken_bond_in_PBE0-D3(BJ)": {"ligand": "NH2", "distances_Å": {"In–N": 2.026}, "bond_order": 0.9, "relaxed_force_constant_N_per_m": 240, "ligand's_intrinsic_charge_e": -0.38, "ligand's_Bader_charge_e": -0.53, "electronic_energy_to_part_the_unrelaxed_fragments_kJ_per_mol": 307, "their_relaxation_afterwards_kJ_per_mol": {"the rest": -7, "the ligand": -2}}, "ceilings_on_the_rate": {"method": "A rough ceiling, as no path was searched: the equilibrium constant, times the rate at which the two products would rejoin if every collision of hard spheres 5 Å across did so, and at most kT/h. A barrier to rejoining, a change of spin or the need to line up makes the real rate lower, perhaps by powers of ten. It's the forward rate alone, in the high-pressure limit, so a small molecule at a reactor's pressure can be far slower, and a surface far faster. The rates aren't checked against measurements, and an error of 10 kJ/mol changes one 8-fold at 300 °C. The methods share their entropies, whose error can be tenfold too, and isn't in the spread.", "200 °C": {"log10_of_the_rate_per_s": {"ωB97M-V": -14.8, "PBE0-D3(BJ)": -12.9, "r²SCAN-D4": -11.3, "ωB97M(2)": -15.1, "CCSD(T)": -14.5}, "spread_across_methods_in_powers_of_ten": 3.7, "in_ωB97M-V": {"set_by": "the products' parting", "ΔH_kJ_per_mol": 301, "log10_of_the_prefactor_of_exp(−ΔH/RT)_per_s": 18.5}}, "300 °C": {"log10_of_the_rate_per_s": {"ωB97M-V": -9.0, "PBE0-D3(BJ)": -7.5, "r²SCAN-D4": -6.2, "ωB97M(2)": -9.3, "CCSD(T)": -8.8}, "spread_across_methods_in_powers_of_ten": 3.1, "in_ωB97M-V": {"set_by": "the products' parting", "ΔH_kJ_per_mol": 300, "log10_of_the_prefactor_of_exp(−ΔH/RT)_per_s": 18.4}}, "400 °C": {"log10_of_the_rate_per_s": {"ωB97M-V": -4.9, "PBE0-D3(BJ)": -3.6, "r²SCAN-D4": -2.5, "ωB97M(2)": -5.2, "CCSD(T)": -4.8}, "spread_across_methods_in_powers_of_ten": 2.6, "in_ωB97M-V": {"set_by": "the products' parting", "ΔH_kJ_per_mol": 299, "log10_of_the_prefactor_of_exp(−ΔH/RT)_per_s": 18.2}}}, "species": [{"species": "In(NH2)3", "name": "triamidoindium", "formula": "H6InN3", "spin": "singlet", "starts_relaxed": {"by the learned potential": 32, "by DFT, until clearly higher": 1}, "in_PBE0-D3(BJ)": {"bonds_to_the_centre": [{"ligand": "NH2", "count": 3, "distances_Å": {"In–N": 2.026}, "bond_order": 0.9, "relaxed_force_constant_N_per_m": 240, "ligand's_intrinsic_charge_e": -0.38}], "angles_degrees": {"N–In–N": [119]}, "centre's_charge_e": {"intrinsic": 1.15, "Bader": 1.61}, "dipole_moment_D": 2.71, "highest_filled_level_eV": -6.85, "orbital_gap_eV": 5.72, "zero_point_energy_kJ_per_mol": 196.4, "entropy_at_298_K_J_per_mol_K": 353, "strongest_harmonic_infrared_bands_[cm⁻¹,km/mol]": [[261, 38], [401, 136], [433, 224], [606, 128], [794, 92]], "atoms_Å": "In 0.000 0.000 0.000; N 1.988 -0.040 -0.391; H 2.591 -0.379 0.344; H 2.395 0.802 -0.771; N -1.221 1.112 -1.174; H -0.836 1.961 -1.561; H -2.140 1.316 -0.812; N -0.803 -1.413 1.210; H -1.720 -1.226 1.588; H -0.218 -1.764 1.954"}}, {"species": "In(NH2)2", "name": "diamidoindium", "formula": "H4InN2", "spin": "doublet", "⟨S²⟩_in_ωB97M-V": 0.757, "starts_relaxed": {"by the learned potential": 32, "by DFT, until clearly higher": 3}, "in_PBE0-D3(BJ)": {"bonds_to_the_centre": [{"ligand": "NH2", "count": 2, "distances_Å": {"In–N": 2.071}, "bond_order": 0.96, "relaxed_force_constant_N_per_m": 181, "ligand's_intrinsic_charge_e": -0.36}], "angles_degrees": {"N–In–N": [111]}, "centre's_charge_e": {"intrinsic": 0.72, "Bader": 1.0}, "centre's_intrinsic_spin_population": 0.63, "dipole_moment_D": 0.92, "highest_filled_level_eV": -5.65, "orbital_gap_eV": 2.71, "zero_point_energy_kJ_per_mol": 128.3, "entropy_at_298_K_J_per_mol_K": 323, "strongest_harmonic_infrared_bands_[cm⁻¹,km/mol]": [[450, 112], [474, 53], [567, 60], [755, 22], [1539, 40]], "atoms_Å": "In 0.000 0.000 0.000; N 0.701 1.558 -1.170; H 1.460 1.320 -1.796; H 1.004 2.357 -0.624; N -1.360 0.677 1.407; H -1.845 -0.047 1.921; H -2.068 1.285 1.008"}}, {"species": "NH2", "name": "aminyl radical", "formula": "H2N", "smiles": "[NH2]", "spin": "doublet", "⟨S²⟩_in_ωB97M-V": 0.753}], "run_times": ["search over shapes, conformers and spins, with the learned potential OrbMol-v2, 3 runs (3 to 10 atoms): 13 to 85 s each on 4 vCPUs (AMD EPYC).", "PBE0-D3(BJ) relaxations and vibrations, in the DFT code, 3 runs (3 to 10 atoms): 11 to 247 s each on 4 vCPUs (AMD EPYC).", "single points in four functionals, with PBE0's charges and bond orders, in the DFT code, 3 runs (3 to 10 atoms): 13 to 98 s each on 4 vCPUs (AMD EPYC).", "PBE0 single points without and with spin–orbit coupling, in the DFT code, 3 runs (3 to 10 atoms): 6 to 41 s each on 4 vCPUs (AMD EPYC).", "CCSD(T) in a triple-zeta basis, and MP2 in a quadruple-zeta one, in the DFT code (10 atoms): 26 s on 16 vCPUs (AMD EPYC).", "CCSD(T) in a triple-zeta basis, and MP2 in a quadruple-zeta one, in the DFT code (7 atoms): 38 s on 8 vCPUs (AMD EPYC).", "CCSD(T) in a triple-zeta basis, and MP2 in a quadruple-zeta one, in the DFT code (3 atoms): 6 s on 4 vCPUs (AMD EPYC).", "PBE0-D3(BJ) single points of the two unrelaxed fragments, in the DFT code (7 atoms): 10 s on 4 vCPUs (AMD EPYC)."]}